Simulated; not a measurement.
{"formula": "BeInAlSe4", "space_group": "I-4", "property": "relaxed structure and formation energy", "method": {"name": "r²SCAN", "program": "dft", "known_error": "On compounds other than oxides and halides in our tests, it missed measured formation enthalpies by 0.06 eV per atom and volumes by 1.6% on average. Its competing phases and elements may have used any of our builds. Put on one zero, their energies agreed within 0.13 meV per atom in nine of ten, but about one magnetic run in fifty ended in another state."}, "notes": ["A learned potential took the relaxation's first steps, and DFT finished it. No distortion of lower symmetry was looked for, except any that an order of spins or orbitals brings, so the crystal may be unstable against one.", "The hull is built from a list of measured and predicted phases of these elements, in the same method. Most of those were relaxed by a learned potential and then loosely by DFT, which in a few left the potential's cell as it was.", "Our list of phases has no other structure of this formula, so none was compared.", "The gap in r²SCAN is typically 20 to 30% too narrow, by our tests."], "structure": {"cell": {"a": 5.577, "c": 10.839}, "sites": [["Be", "2a", 0, 0, 0], ["In", "2b", 0, 0, 0.5], ["Al", "2c", 0, 0.5, 0.25], ["Se", "8g", 0.2181, 0.2283, 0.869]], "relaxed_in": "r²SCAN", "before_relaxation": {"source": "a calculated one, made by putting other elements into a structure from the Materials Project or the Crystallography Open Database and relaxing it with the learned potential PET-OMat", "space_group": "I-4", "cell": {"a": 5.62, "c": 10.874}, "sites": [["Be", "2a", 0, 0, 0], ["In", "2b", 0, 0, 0.5], ["Al", "2c", 0, 0.5, 0.25], ["Se", "8g", 0.2149, 0.2284, 0.8684]]}}, "values": {"formation_energy_eV_per_atom": -0.882, "energy_above_hull_meV_per_atom": 4, "cohesive_energy_eV_per_atom": 3.72, "band_gap_eV": 2.15, "gap_is_direct": true, "least_direct_gap_eV": 2.15, "density_g_per_cm3": 4.6, "volume_Å3_per_atom": 24.08, "magnetic_order": "none", "dimensions_of_bonding": 3, "is_polar": false, "nearest_neighbours_Å": {"Be–Se": 2.26, "Al–Se": 2.4, "In–Se": 2.6}, "neighbours": {"Be": "4 Se at 2.26 Å [BeSe₄ tetrahedron, angles 102 to 113°]", "In": "4 Se at 2.60 Å [InSe₄ tetrahedron, angles 107 to 114°]", "Al": "4 Se at 2.40 Å [AlSe₄ tetrahedron, angles 107 to 115°]", "Se": "1 Be at 2.26 Å, 1 Al at 2.40 Å and 1 In at 2.60 Å"}, "shortest_distances_of_other_pairs_Å": {"Be–Al": 3.89, "In–Al": 3.89, "Be–In": 3.94}, "lowest_mixture_of_other_formulas": [{"formula": "InAlSe3", "space_group": "P6_1", "share_of_atoms": 0.714, "formation_energy_eV_per_atom": -0.865, "structure_is_from": "the Materials Project"}, {"formula": "BeSe", "space_group": "F-43m", "share_of_atoms": 0.286, "formation_energy_eV_per_atom": -0.939, "structure_is_from": "the Materials Project"}], "energy_above_that_mixture_meV_per_atom": 4}, "notes_on_the_results": {"notes": ["Through its 4 Se, Be shares corners with 4 In and 4 Al. Through its 4 Se, In shares corners with 4 Be and 4 Al. Through its 4 Se, Al shares corners with 4 Be and 4 In.", "The formation energy is relative to hcp Be, tetragonal In, fcc Al and trigonal Se.", "No moments survive from a start with parallel spins.", "The band gap is direct, at Γ."]}, "run_times": {"relaxation_and_ground_state": ["The learned potential PET-MAD, first guess at the structure, which DFT may not use (7 atoms): 8 s on 4 vCPUs (AMD EPYC).", "r²SCAN single point, 2 runs (7 atoms): 6 s (4×4×4 k-mesh, spin-polarised) and 10 s (245 k-points) on 4 vCPUs.", "r²SCAN relaxation (7 atoms, 4×4×4 k-mesh, 3 steps): 15 s on 4 vCPUs (Intel Xeon).", "r²SCAN single point with band energies, 2 runs (7 atoms, 4×4×4 k-mesh): 7 s (bands at 13 k-points) and 15 s (bands at 80 k-points) on 4 vCPUs (Intel Xeon).", "Together these used 4.1 vCPU-minutes."]}}